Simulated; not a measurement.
{"formula": "La2Ag4In5", "space_group": "Immm", "property": "orbital make-up of the electronic states", "method": {"name": "r²SCAN, with Löwdin's projections of the states", "program": "our DFT code", "known_error": "In our tests on 61 crystals, our DFT code and VASP agreed within 0.05 eV on a centre and 1 point on a share nine times in ten, but another choice of orbitals often changes a share by 10 to 60% of itself, and typically moves a centre by 0.1 eV, or by 0.3 for an early metal's d and 0.7 for a metal's p."}, "notes": ["Our DFT code projects the states on free atoms' orbitals, made orthogonal by Löwdin's method, and our own script averages over energy, so counts and shares are approximate.", "A shell's centre is the mean energy of the middle 80% of its filled states, over all its element's atoms, and its marks are the means around their 10% and 90% points. Its count includes its share of the bonds, so a formally empty shell has one too.", "Energies are from the Fermi level, and states are counted down to −12 eV, or −17 for La 5d, In 5s and In 5p. A shell may have gaps between its marks, so its centre is a mean and needn't be a level. Weight in a distant band can pull a mark far out, and the centre too.", "Densities of states are of both spins, and are converged to about 5%, except beside narrow peaks and in dips. Those at the Fermi level are averaged over about 0.1 eV, so beside a steep edge they take in its tail.", "The rest of the states lies in shells that aren't named, such as most elements' outer s, or in no orbital, as between the atoms. Most metals' empty p shells aren't projected on, so their neighbours' counts and shares take in part of that weight.", "The d shell of La is wide enough to take in part of the neighbours' states, so its weight in the filled states and at the Fermi level can be too high.", "The f shell of La is empty in the free atom, so its count is mixed in from other states, and its weight in the filled states and at the Fermi level depends much on the projection.", "These states are calculated without spin–orbit coupling, which would split In 5p."], "values": {"filled_shells": {"La 5d": {"electrons_per_atom": 2.2, "centre_eV": -2.08, "lower_mark_eV": -6.1, "upper_mark_eV": -0.3}, "La 4f": {"electrons_per_atom": 0.1, "centre_eV": -1.56, "lower_mark_eV": -5.4, "upper_mark_eV": -0.1}, "Ag 4d": {"electrons_per_atom": 9.7, "centre_eV": -5.27, "lower_mark_eV": -5.9, "upper_mark_eV": -4.4}, "In 5s": {"electrons_per_atom": 1.2, "centre_eV": -5.71, "lower_mark_eV": -8.2, "upper_mark_eV": -1.9}, "In 5p": {"electrons_per_atom": 2.3, "centre_eV": -2.73, "lower_mark_eV": -6.6, "upper_mark_eV": -0.5}}, "states_at_the_fermi_level_per_eV_per_atom": 0.39, "mean_states_per_eV_per_atom_in_ranges_from_the_fermi_level": {"−1.5 to 0 eV": 0.48, "−0.3 to 0 eV": 0.46, "0 to 0.3 eV": 0.35, "0 to 1.5 eV": 0.48}, "shares_at_the_fermi_level_percent": {"In 5p": 42, "La 5d": 33, "In 5s": 7, "La 4f": 5, "Ag 4d": 4, "the rest": 9}, "states_at_the_fermi_level_per_eV_per_atom_of_its_element": {"La 5d": 0.71, "La 4f": 0.1, "Ag 4d": 0.045, "In 5s": 0.061, "In 5p": 0.36}}, "structure": {"cell": {"a": 5.968, "b": 9.364, "c": 9.452}, "sites": [["La", "4i", 0, 0, 0.2213], ["Ag", "8l", 0, 0.3407, 0.2501], ["In", "2b", 0, 0.5, 0.5], ["In", "8n", 0.2515, 0.2981, 0]], "relaxed_in": "r²SCAN", "starting_structure": "a calculated one from the Alexandria database"}, "ground_state": {"method": "r²SCAN", "program": "our DFT code", "energy_above_hull_meV_per_atom": 43, "magnetic_order": "none"}, "notes_on_the_results": {"notes": ["Within 1.5 eV of the Fermi level the density of states, per eV and atom and averaged over about 0.1 eV, is highest (1.10) at the upper end of that range. Within 1.5 eV of the Fermi level it is lowest (0.35) at +0.15 eV."]}, "run_times": {"this_property": ["Our DFT code, r²SCAN single point with density of states (11 atoms, 7×7×7 k-mesh, 13×13×13 k-mesh for the density of states): 45 s on 16 vCPUs (AMD EPYC)."]}}